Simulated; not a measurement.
{"formula": "NdSeF", "space_group": "P4/nmm", "property": "large polarons", "method": {"name": "r²SCAN, by Fröhlich's model and Feynman's solution of it, from the band masses, the Born charges and the vibrations at Γ", "program": "our DFT code", "known_error": "In our tests on six simple semiconductors and halides, the electrons' coupling lay within 20% of the value that follows from measurements in five (listed by Devreese, arXiv:cond-mat/0004497) and was half of it in CuCl (whose measured phonon we took from memory), and holes, edges of d or f bands and compounds of Pb, Bi or Po weren't tested; none of those tests used our PAW files with 4f in the core."}, "notes": ["Spin–orbit coupling is left out. Where an edge is made of the levels of Se, other than s levels, it can change that carrier's mass severalfold, and the other values change with the mass.", "With 4f held in the core, the band edges are those of the other electrons, and the real crystal may have a 4f level between them.", "Masses are in electron masses, at the polar phonons' energy from each band edge, and α is the Fröhlich coupling. The model leaves out short-range forces, which can trap a carrier whatever its α.", "The remaining notes are on the crystal's structure and ground state.", "Nd is calculated as trivalent, with its 4f electrons held in the core, so their moment and levels are left out. Its PAW file is pslibrary's, regenerated with an added f projector that was set by agreement with VASP.", "The gap in r²SCAN is typically 20 to 30% too narrow, by our tests."], "caution": "Some of these results are doubtful; see the notes after them.", "values": {"electron_frohlich_coupling": 1.34, "electron_polaron_binding_meV": 47, "electron_polaron_mass_m_e": 0.5, "hole_frohlich_coupling": 1.69, "hole_polaron_binding_meV": 60, "hole_polaron_mass_m_e": 0.83, "mean_longitudinal_polar_phonon_meV": 34}, "structure": {"origin_choice": 2, "cell": {"a": 4.042, "c": 7.156}, "sites": [["Nd", "2c", 0.25, 0.25, 0.2168], ["Se", "2c", 0.25, 0.25, 0.6474], ["F", "2a", 0.75, 0.25, 0]], "relaxed_in": "r²SCAN", "starting_structure": "a calculated one from the Materials Project"}, "ground_state": {"method": "r²SCAN", "program": "our DFT code", "energy_above_hull_meV_per_atom": 0, "magnetic_order_without_4f_moments": "none"}, "notes_on_the_results": {"notes": ["ε∞ is 6.10 and ε₀ is 15.7, and 1/ε∞ − 1/ε₀, as a mean over directions, is 0.101. The longitudinal polar modes that screen most lie between 23 and 47 meV.", "Electrons, at Γ: the conductivity mass is 0.39, and α uses ⟨√m⟩² = 0.42. Summed over the polar modes, α is 1.34, and with a mean phonon of 35 meV the length √(ħ/2mω) is 16.2 Å. The polaron is bound by 47.1 meV, and its mass is 0.50. By direction and band, the masses run from about 0.30 to 0.99 or more, so one mass stands for them only roughly.", "Holes, at Γ: the conductivity mass is 0.55, and α uses ⟨√m⟩² = 0.65, over 2 bands. Summed over the polar modes, α is 1.69, and with a mean phonon of 35 meV the length √(ħ/2mω) is 12.9 Å. The polaron is bound by 60.4 meV, and its mass is 0.83. With the band's anisotropy, the coupling is taken to add to the polaron's mass as α = 2.15 would in a round band. The bands' mixing, which is left out, would make the polaron heavier. By direction and band, the masses run from about 0.19 to 3.5 or more, so one mass stands for them only roughly.", "With so narrow a calculated gap, ε∞ and a light band's mass can be far off, and the polarons' values with them.", "The remaining notes are on the crystal's structure and ground state.", "Only estimates put some other structures of this formula higher, so one may still be lower. They rest partly on a stored DFT result in VASP's r²SCAN+rVV10, shifted by a fit to the scale of our DFT code's r²SCAN, and partly on a structure that a learned potential relaxed, and DFT didn't."]}, "run_times": {"this_property": ["Our DFT code, r²SCAN DFPT Γ-point phonons, permittivity and Born charges with their ground state (6 atoms, 192 k-points, 384-point k-mesh for the field's response in a reduced basis, 864-point k-mesh for the sum of the electric susceptibility): 77 s on 16 vCPUs (AMD EPYC).", "Our DFT code, r²SCAN single point with band energies (6 atoms, 72 k-points, bands at 49 k-points): 6 s on 4 vCPUs (AMD EPYC).", "Together these used 21 vCPU-minutes."]}}